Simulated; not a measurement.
{"formula": "C6H4CuN2O10", "space_group": "C2/c", "property": "Bader charges", "method": {"name": "r²SCAN+U+rVV10 (U = 3 eV on Cu), with Bader's analysis of the density", "program": "our DFT code", "known_error": "In our tests on over 100 crystals, our DFT code's and VASP's mean charges of an element differed by 0.01 e in the median, and by about 0.3 e at most, in perchlorates, where our DFT code's match a calculation with all the electrons."}, "notes": ["Sites are numbered by element in the order of the structure's list, and are given only where an element's atoms differ by 0.05 e or more.", "A Bader charge is not an oxidation state: in a salt it's usually smaller, and in an alloy it also counts how the atoms share the space.", "Our own script averages the atoms' charges, and gives any maximum of the density on a bond between two like atoms of a non-metal or metalloid to those atoms.", "The remaining notes are on the crystal's structure and ground state.", "In our tests on ten oxides and oxychlorides of divalent Cu, the gap in r²SCAN with a U missed measured ones by 0.4 eV on average, and was from 1.0 too narrow to 0.4 too wide.", "r²SCAN+U+rVV10 can choose the wrong magnetic order, or give one to a crystal that really has none."], "caution": "The crystal's structure or ground state is in some doubt; see the notes after the results.", "values": {"mean_charges_e": {"Cu": 1.33, "C": 0.75, "O": -0.91, "N": 0.33, "H": 0.64}, "charges_of_unlike_sites_e": {"C1": 0.94, "C2": 0.98, "C3": 0.32, "O1": -1.18, "O2": -1.16, "O3": -0.52, "O4": -1.19, "O5": -0.47}, "mean_basin_volumes_Å3": {"Cu": 9.1, "C": 7.1, "O": 14.8, "N": 6.7, "H": 1.8}}, "structure": {"cell": {"a": 16.261, "b": 6.489, "c": 9.53, "beta": 118.67}, "sites": [["Cu", "4e", 0, -0.0074, 0.25], ["C", "8f", 0.1529, 0.2285, 0.4642], ["C", "8f", 0.1879, 0.1484, 0.3505], ["C", "8f", 0.2171, 0.3219, 0.6082], ["O", "8f", 0.0559, 0.2277, 0.9119], ["O", "8f", 0.0686, 0.1975, 0.423], ["O", "8f", 0.1093, 0.4633, 0.6722], ["O", "8f", 0.129, 0.0575, 0.2293], ["O", "8f", 0.242, 0.3553, 0.8633], ["N", "8f", 0.1874, 0.3832, 0.7211], ["H", "8f", 0.0074, 0.3169, 0.9104], ["H", "8f", 0.092, 0.1784, 0.0216]], "relaxed_in": "r²SCAN+U+rVV10 (U = 3 eV on Cu)", "starting_structure": "a measured one from the Crystallography Open Database"}, "ground_state": {"method": "r²SCAN+U+rVV10", "program": "our DFT code", "energy_above_hull_meV_per_atom": 459, "magnetic_order": "ferromagnetic", "kind_of_order_is_decided_in_this_method": false}, "notes_on_the_results": {"notes": ["The remaining notes are on the crystal's structure and ground state.", "Its volume ends 6% smaller than in the measured structure from which it began. The calculation leaves out thermal and zero-point expansion.", "The lowest calculated mixture of competing phases rests on the fitted energy of Cu, with which that metal's compounds are usually off by 0.1 eV for each of its atoms, and seldom by over 0.3. Alloys and other metal-rich compounds of Cu are left out in r²SCAN+U+rVV10, and one of them might lower the mixture.", "The magnetic order is undecided, since the lowest states are too close to rank with confidence."]}, "run_times": {"this_property": ["Our DFT code, r²SCAN+U+rVV10 single point with Bader charges (46 atoms, 96 k-points, spin-polarised): 2.5 min on 16 vCPUs (Intel Xeon)."]}}